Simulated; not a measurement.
{"formula": "Y5Cu2", "space_group": "C2/c", "property": "Bader charges", "method": {"name": "r²SCAN, with Bader's analysis of the density", "program": "our DFT code", "known_error": "In our tests on over 100 crystals, our DFT code's and VASP's mean charges of an element differed by 0.01 e in the median, and by about 0.3 e at most, in perchlorates, where our DFT code's match a calculation with all the electrons."}, "notes": ["Sites are numbered by element in the order of the structure's list, and are given only where an element's atoms differ by 0.05 e or more.", "A Bader charge is not an oxidation state: in a salt it's usually smaller, and in an alloy it also counts how the atoms share the space.", "Our own script averages the atoms' charges, and gives any maximum of the density on a bond between two like atoms of a non-metal or metalloid to those atoms.", "Electrons between the atoms, as in an electride, count as an atom's unless the density has a maximum there."], "structure": {"cell": {"a": 16.574, "b": 6.582, "c": 6.879, "beta": 95.96}, "sites": [["Y", "4e", 0, 0.0563, 0.25], ["Y", "8f", 0.0948, 0.3892, 0.9396], ["Y", "8f", 0.2184, 0.0589, 0.3031], ["Cu", "8f", 0.1092, 0.2066, 0.5587]], "relaxed_in": "r²SCAN", "starting_structure": "a calculated one from the Alexandria database"}, "values": {"mean_charges_e": {"Y": 1.06, "Cu": -2.65}, "charges_of_unlike_sites_e": {"Y1": 1.24, "Y2": 1.18, "Y3": 0.86}, "mean_basin_volumes_Å3": {"Y": 22.8, "Cu": 36.2}}, "ground_state": {"method": "r²SCAN", "program": "our DFT code", "energy_above_hull_meV_per_atom": 18, "magnetic_order": "none"}, "run_times": {"this_property": ["Our DFT code, r²SCAN single point with Bader charges (14 atoms, 240 k-points): 30 s on 16 vCPUs (AMD EPYC)."]}}